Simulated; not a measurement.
{"formula": "C22H40N10O8", "space_group": "P-1", "property": "electric field gradients and quadrupole couplings", "method": {"name": "r²SCAN+rVV10", "program": "dft", "known_error": "In our tests on 74 crystals, 83 quadrupole couplings of various elements lay typically 10% from the measured ones, and within 25% four times in five, though small ones can be far off."}, "notes": ["The gradients are for atoms at rest. Vzz is the tensor's principal value of largest size. A coupling is the size of eQVzz/h, for the isotope's tabulated quadrupole moment Q (Stone, IAEA, INDC(NDS)-0833, 2021). A site's number counts its element's sites in the structure's order.", "Our tests had no ²H, and no ¹⁴N in a molecule. Where water or a CH₃, NH₃ or NH₄ group turns, a measured coupling is an average, and can be far smaller.", "The remaining notes are on the crystal's structure and ground state.", "In a crystal of molecules, the gap in r²SCAN+rVV10 was typically 35 to 45% narrower than by G₀W₀ in our tests."], "caution": "Some of these results are doubtful; see the notes after them.", "values": {"sites": {"C1": {"Vzz_1e21_V_per_m2": 2.86, "asymmetry": 0.09}, "C2": {"Vzz_1e21_V_per_m2": 3.12, "asymmetry": 0.07}, "C3": {"Vzz_1e21_V_per_m2": -0.66, "asymmetry": 0.92}, "C4": {"Vzz_1e21_V_per_m2": 0.69, "asymmetry": 0.97}, "C5": {"Vzz_1e21_V_per_m2": 4.27, "asymmetry": 0.41}, "C6": {"Vzz_1e21_V_per_m2": 2.7, "asymmetry": 0.21}, "C7": {"Vzz_1e21_V_per_m2": 3.08, "asymmetry": 0.06}, "C8": {"Vzz_1e21_V_per_m2": -2.95, "asymmetry": 0.07}, "C9": {"Vzz_1e21_V_per_m2": 2.44, "asymmetry": 0.24}, "C10": {"Vzz_1e21_V_per_m2": 2.64, "asymmetry": 0.26}, "C11": {"Vzz_1e21_V_per_m2": 2.99, "asymmetry": 0.15}, "H1": {"Vzz_1e21_V_per_m2": 2.7, "asymmetry": 0.04, "isotope": "2H", "quadrupole_coupling_size_MHz": 0.186, "highest_NQR_line_MHz": 0.142}, "H2": {"Vzz_1e21_V_per_m2": 3.53, "asymmetry": 0.13, "isotope": "2H", "quadrupole_coupling_size_MHz": 0.244, "highest_NQR_line_MHz": 0.191}, "H3": {"Vzz_1e21_V_per_m2": 4.28, "asymmetry": 0.11, "isotope": "2H", "quadrupole_coupling_size_MHz": 0.296, "highest_NQR_line_MHz": 0.23}, "H4": {"Vzz_1e21_V_per_m2": 2.77, "asymmetry": 0.03, "isotope": "2H", "quadrupole_coupling_size_MHz": 0.192, "highest_NQR_line_MHz": 0.145}, "H5": {"Vzz_1e21_V_per_m2": 2.9, "asymmetry": 0.05, "isotope": "2H", "quadrupole_coupling_size_MHz": 0.2, "highest_NQR_line_MHz": 0.152}, "H6": {"Vzz_1e21_V_per_m2": 2.76, "asymmetry": 0.02, "isotope": "2H", "quadrupole_coupling_size_MHz": 0.191, "highest_NQR_line_MHz": 0.144}, "H7": {"Vzz_1e21_V_per_m2": 2.87, "asymmetry": 0.06, "isotope": "2H", "quadrupole_coupling_size_MHz": 0.198, "highest_NQR_line_MHz": 0.152}, "H8": {"Vzz_1e21_V_per_m2": 2.95, "asymmetry": 0.07, "isotope": "2H", "quadrupole_coupling_size_MHz": 0.204, "highest_NQR_line_MHz": 0.157}, "H9": {"Vzz_1e21_V_per_m2": 2.75, "asymmetry": 0.03, "isotope": "2H", "quadrupole_coupling_size_MHz": 0.19, "highest_NQR_line_MHz": 0.144}, "H10": {"Vzz_1e21_V_per_m2": 2.85, "asymmetry": 0.05, "isotope": "2H", "quadrupole_coupling_size_MHz": 0.197, "highest_NQR_line_MHz": 0.15}, "H11": {"Vzz_1e21_V_per_m2": 3.16, "asymmetry": 0.18, "isotope": "2H", "quadrupole_coupling_size_MHz": 0.218, "highest_NQR_line_MHz": 0.174}, "H12": {"Vzz_1e21_V_per_m2": 2.88, "asymmetry": 0.22, "isotope": "2H", "quadrupole_coupling_size_MHz": 0.199, "highest_NQR_line_MHz": 0.16}, "H13": {"Vzz_1e21_V_per_m2": 3.24, "asymmetry": 0.13, "isotope": "2H", "quadrupole_coupling_size_MHz": 0.224, "highest_NQR_line_MHz": 0.175}, "H14": {"Vzz_1e21_V_per_m2": 2.66, "asymmetry": 0.26, "isotope": "2H", "quadrupole_coupling_size_MHz": 0.184, "highest_NQR_line_MHz": 0.15}, "H15": {"Vzz_1e21_V_per_m2": 3.62, "asymmetry": 0.12, "isotope": "2H", "quadrupole_coupling_size_MHz": 0.25, "highest_NQR_line_MHz": 0.195}, "H16": {"Vzz_1e21_V_per_m2": 3.35, "asymmetry": 0.17, "isotope": "2H", "quadrupole_coupling_size_MHz": 0.232, "highest_NQR_line_MHz": 0.184}, "H17": {"Vzz_1e21_V_per_m2": 3.1, "asymmetry": 0.18, "isotope": "2H", "quadrupole_coupling_size_MHz": 0.214, "highest_NQR_line_MHz": 0.17}, "H18": {"Vzz_1e21_V_per_m2": 2.98, "asymmetry": 0.21, "isotope": "2H", "quadrupole_coupling_size_MHz": 0.206, "highest_NQR_line_MHz": 0.165}, "H19": {"Vzz_1e21_V_per_m2": 2.89, "asymmetry": 0.08, "isotope": "2H", "quadrupole_coupling_size_MHz": 0.2, "highest_NQR_line_MHz": 0.154}, "H20": {"Vzz_1e21_V_per_m2": 3.18, "asymmetry": 0.18, "isotope": "2H", "quadrupole_coupling_size_MHz": 0.22, "highest_NQR_line_MHz": 0.175}, "O1": {"Vzz_1e21_V_per_m2": -13.5, "asymmetry": 0.48, "isotope": "17O", "quadrupole_coupling_size_MHz": 8.33, "highest_NQR_line_MHz": 2.4}, "O2": {"Vzz_1e21_V_per_m2": -14.3, "asymmetry": 0.79, "isotope": "17O", "quadrupole_coupling_size_MHz": 8.87, "highest_NQR_line_MHz": 2.43}, "O3": {"Vzz_1e21_V_per_m2": -12.2, "asymmetry": 0.58, "isotope": "17O", "quadrupole_coupling_size_MHz": 7.55, "highest_NQR_line_MHz": 2.14}, "O4": {"Vzz_1e21_V_per_m2": -12.9, "asymmetry": 0.84, "isotope": "17O", "quadrupole_coupling_size_MHz": 8.0, "highest_NQR_line_MHz": 2.17}, "N1": {"Vzz_1e21_V_per_m2": -6.91, "asymmetry": 0.49, "Vzz_axis": "at 83° to the line to its nearest atom, an H", "isotope": "14N", "quadrupole_coupling_size_MHz": 3.42, "highest_NQR_line_MHz": 2.98}, "N2": {"Vzz_1e21_V_per_m2": -7.15, "asymmetry": 0.38, "Vzz_axis": "at 89° to the line to its nearest atom, an H", "isotope": "14N", "quadrupole_coupling_size_MHz": 3.54, "highest_NQR_line_MHz": 2.99}, "N3": {"Vzz_1e21_V_per_m2": -7.27, "asymmetry": 0.42, "Vzz_axis": "at 81° to the line to its nearest atom, an H", "isotope": "14N", "quadrupole_coupling_size_MHz": 3.6, "highest_NQR_line_MHz": 3.08}, "N4": {"Vzz_1e21_V_per_m2": -8.22, "asymmetry": 0.43, "Vzz_axis": "at 89° to the line to its nearest atom, an H", "isotope": "14N", "quadrupole_coupling_size_MHz": 4.06, "highest_NQR_line_MHz": 3.49}, "N5": {"Vzz_1e21_V_per_m2": 7.3, "asymmetry": 0.17, "Vzz_axis": "at 29° to its shortest bond (to C)", "isotope": "14N", "quadrupole_coupling_size_MHz": 3.61, "highest_NQR_line_MHz": 2.86}}}, "structure": {"cell": {"a": 6.992, "b": 10.692, "c": 10.909, "alpha": 62.63, "beta": 90.14, "gamma": 71.9}, "sites": [["C", "2i", -0.0074, 0.2427, 0.2956], ["C", "2i", 0.0208, 0.6903, 0.8494], ["C", "2i", 0.0579, 0.4321, 0.6994], ["C", "2i", 0.0556, 0.522, 0.5427], ["C", "2i", 0.1545, 0.2637, 0.7571], ["C", "2i", 0.1474, 0.27, 0.0913], ["C", "2i", 0.1771, 0.1366, 0.3815], ["C", "2i", 0.332, 0.1624, 0.1775], ["C", "2i", 0.3461, 0.0961, 0.3229], ["C", "2i", 0.4207, 0.8035, 0.985], ["C", "2i", 0.4671, 0.5617, 0.1659], ["H", "2i", 0.0178, 0.3584, 0.4903], ["H", "2i", 0.0463, 0.862, 0.2876], ["H", "2i", 0.0821, 0.9784, 0.324], ["H", "2i", 0.0968, 0.5426, 0.2773], ["H", "2i", 0.1389, 0.7278, 0.6577], ["H", "2i", 0.1446, 0.4642, 0.7564], ["H", "2i", 0.1637, 0.6072, 0.9173], ["H", "2i", 0.135, 0.3203, -0.0212], ["H", "2i", 0.212, 0.5065, 0.5219], ["H", "2i", 0.1861, 0.0849, 0.4943], ["H", "2i", 0.1806, 0.823, 0.0895], ["H", "2i", 0.1987, 0.9917, 0.962], ["H", "2i", 0.3462, 0.7631, 0.4534], ["H", "2i", 0.4194, 1.0039, 0.8246], ["H", "2i", 0.4287, 0.2709, 0.5682], ["H", "2i", 0.4581, 0.3529, 0.2877], ["H", "2i", 0.4671, 0.5034, 0.3694], ["H", "2i", 0.463, 0.405, 0.1087], ["H", "2i", 0.4891, 0.0111, 0.3888], ["H", "2i", 0.4981, 0.325, 0.7335], ["O", "2i", 0.0565, 0.1819, 0.8297], ["O", "2i", 0.0959, 0.874, 0.364], ["O", "2i", 0.3288, 0.2106, 0.7318], ["O", "2i", 0.4871, 0.702, 0.5043], ["N", "2i", 0.2665, 0.8778, 0.0255], ["N", "2i", 0.4573, 0.4303, 0.1886], ["N", "2i", 0.4555, 0.5912, 0.2729], ["N", "2i", 0.4958, 0.889, 0.8761], ["N", "2i", 0.4945, 0.6543, 0.0385]], "relaxed_in": "r²SCAN+rVV10", "starting_structure": "a measured one from the Crystallography Open Database"}, "ground_state": {"method": "r²SCAN+rVV10", "program": "dft", "energy_above_hull_meV_per_atom": 104, "magnetic_order": "none"}, "notes_on_the_results": {"notes": ["By Löwdin's projections, N3's p orbital along the axis of Vzz holds 1.66 electrons, and the two across it 1.29 each on average; N4's p orbital along the axis of Vzz holds 1.62 electrons, and the two across it 1.23 each on average; N5's p orbital along the axis of Vzz holds 1.10 electrons, and the two across it 1.50 each on average. These counts move charge from anions to cations, so they compare only between sites with like neighbours, and to about 0.03 electron. In our tests such counts followed large changes of a gradient, but not always those of about 10%.", "Where the asymmetry is near 1, Vzz's sign and axis say little.", "The remaining notes are on the crystal's structure and ground state.", "Its volume ends 5% smaller than in the measured structure from which it began. The calculation leaves out thermal and zero-point expansion."]}, "run_times": {"this_property": ["r²SCAN+rVV10 single point with electric field gradients (80 atoms, 72 k-points): 24 s on 16 vCPUs (AMD EPYC).", "r²SCAN+rVV10 single point (80 atoms, 72 k-points): 89 s on 16 vCPUs (Intel Xeon).", "Together these used 30 vCPU-minutes."]}}